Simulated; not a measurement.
{"formula": "Si3N4", "crystal": "β-Si3N4", "space_group": "P6_3/m", "property": "how much a point defect lowers the lattice thermal conductivity", "of": {"defect": "Ir on Si's site", "site": "6h (0.1754, 0.406, 0.25)", "charge": 1, "unpaired_electrons": 0, "guest's_distance_from_that_site_in_r²SCAN_Å": 0.27, "masses_amu": {"Ir": 192.2, "Si": 28.1}, "1e20_per_cm3_as_percent_of_the_atoms": 0.1}, "series": ["Defects on Si's site in β-Si3N4, at a charge of +1, as scatterers of heat", "Ir on Si's site in β-Si3N4, at each charge, as a scatterer of heat", "Ir on Si's site in different crystals, at a charge of +1, as a scatterer of heat"], "method": {"programs": "VASP 6.6.1 for the forces, phono3py 4.13 for three-phonon scattering and the Boltzmann equation, FourPhonon 1.3 for four-phonon scattering, and our own scripts for the sum over the three lowest branches, isotope scattering (by Tamura's formula), relaxations, force constants and T-matrix", "steps": ["The defect's spin and starting structure were taken from a separate search of ours in VASP, among several structures. By that search's energies in r²SCAN, set against HSE06's band edges, this is its stable charge for Fermi levels from 0.11 to 1.8 eV above the valence-band top, in a gap of 5.77 eV.", "It was relaxed in r²SCAN in supercells of 84 and 210 sites, and from r²SCAN's structure in HSE06 and in PBEsol in 84, each at that method's own lattice constants, in a uniform background charge. Its distances and stretching constants are given for the large supercell in r²SCAN, and for the small one in the other two.", "In each of those, force constants were calculated for the guest and its first neighbours, and for any far-moved or spin-bearing atoms and their neighbours, by moves of ±0.02 Å, with symmetry used for equivalent atoms. In r²SCAN's small supercell that was done for the nearest 17 atoms, out to about the second neighbours, and every method takes the outer ones' part from there. HSE06 and PBEsol take the change from the small supercell to the large one from r²SCAN. Further out, to about 9 Å, the change in the force constants comes from the defect's strain and the pure crystal's third-order constants.", "Each phonon's rate of scattering is the T-matrix's, which holds to all orders for one defect in an endless crystal (after Mingo and others, 2010). It's averaged over the defect's orientations, multiplied by the concentration, and added to the phonon's other rates. A rate that is given for a frequency is a weighted mean over the phonons within about 12% of it, each scaled to it as the fourth power (or within about 20% and as the square, for the pure crystal's). So near a sharp resonance it can be far from the rate at that very frequency. Mass and bonds interfere, so their separate parts don't add up to the whole. A resonance here is a frequency at which one scattering channel's phase shift rises through an odd multiple of π/2, where that channel scatters as strongly as it can. It may be sharp or very broad, and is counted only if the shift goes on by at least 0.1π before it falls back. The shifts are found with the crystal's spectrum smoothed over about 0.2% of its highest frequency, so a resonance that needs a sharper feature of that spectrum, such as a flat band's edge, isn't counted. In 200 tests on coarser grids of frequencies and wavevectors, 96% gave the same result within 3%. In the others the lowest resonance moved by up to 60%, or was found on only one grid.", "The pure crystal was relaxed in each method, at 0 K and with no thermal expansion. HSE06's was relaxed in r²SCAN with the hybrid's change in the forces and stress added, as found in a supercell of 84 atoms.", "Its harmonic force constants come from moving each atom by ±0.02 Å, in r²SCAN in a supercell of 210 atoms. HSE06's and PBEsol's are those, plus the method's own difference from r²SCAN in 84 atoms. Each supercell has one k-point, away from Γ, and a cutoff of 420 eV. The dipoles' long-range part has VASP's Born charges in PBEsol, and the electronic permittivity in r²SCAN from our DFT code. It's multiplied by 1.01 in HSE06 and 0.93 in PBEsol, as fitted to their distant force constants.", "Its third- and fourth-order constants were fitted to the forces in small, randomly shaken supercells, in r²SCAN and in PBEsol. HSE06 has no fit of its own. It takes r²SCAN's, with the third order multiplied by 1.01, the ratio of the two methods' cubic forces in one shaken supercell.", "The conductivity is the lattice's alone, with three-phonon, four-phonon and natural isotope scattering, and is a mean over directions unless one is named. Relaxation times were summed over a mesh of 1,701 wavevectors, except in the three lowest branches, which our own script summed over 6,000 distinct ones that crowd towards Γ. There the three- and four-phonon rates are interpolated, with the three-phonon ones near Γ calculated on meshes two and four times as fine. For longer waves than were calculated, both are taken to fall as the square of the frequency. What the full solution of the Boltzmann equation adds to the relaxation times' result was taken from a mesh of 275 wavevectors, and the tunnelling between branches was added."], "known_error": "This method missed our pass mark against measurements at 300 K. For 11 impurities that give few free carriers, r²SCAN's added thermal resistivity is typically off by a factor of 1.6, either way, where the mark was 1.5. The worst three are off by 2.5 to 3, and the conductivity itself typically by 22%. Of 21 pairs of their samples that differ clearly, 15 are in the right order. A twelfth impurity gave no result. It's much worse for dopants that give free carriers. For five in Si, 3C-SiC and GaN, the measured added resistivity is typically four times r²SCAN's, and can be far more, probably because the carriers' own scattering is left out. So these values aren't those of a crystal with that many free carriers. The change in the force constants is cut off beyond the nearest atoms, in every method alike. Against r²SCAN's own forces for a frozen sound wave, on ten dopants, that put the bonds' part of the scattering off by about 10% in the middle of the acoustic band, and by a typical factor of 1.5 (2.7 at worst) at the lowest frequencies tested, either way. Against published calculations of 12 defects, r²SCAN's added resistivity is within 40% for nine. For three shallow dopants it's about two to four times smaller than theirs, which we haven't explained."}, "results": {"r²SCAN": {"mean_conductivity_at_300_K_without_free_carriers_W_per_m_K": {"pure": 208, "1e17 per cm³": 206, "1e18 per cm³": 192, "1e19 per cm³": 137, "1e20 per cm³": 58.5, "1e21 per cm³": 18.9}, "defects_per_cm3_that_lower_it_by": {"a tenth": 1.3e+18, "half": 2.5e+19}, "with_1e20_defects_per_cm3": {"fall_at_300_K_percent": 72, "added_thermal_resistivity_at_300_K_m_K_per_kW": 12, "conductivity_at_300_K_with_part_of_the_scattering_W_per_m_K": {"the change of mass alone": 71.7, "the change of the bonds alone": 95.2}, "other_conductivities_W_per_m_K": {"across c, at 300 K": {"pure": 143, "with_defects": 44.2}, "along c, at 300 K": {"pure": 337, "with_defects": 87.1}, "at 200 K": {"pure": 395, "with_defects": 76.4}, "at 400 K": {"pure": 137, "with_defects": 48.7}, "at 600 K": {"pure": 80.8, "with_defects": 37.1}, "with boundaries that limit free paths to 20 nm, at 300 K": {"pure": 25.1, "with_defects": 16.4}, "with boundaries that limit free paths to 100 nm, at 300 K": {"pure": 66.8, "with_defects": 27.4}, "with boundaries that limit free paths to 1000 nm, at 300 K": {"pure": 143, "with_defects": 36.6}}, "below_which_half_of_the_heat_is_carried_by_relaxation_times_at_300_K": {"frequency_THz": {"pure": 5.0}, "free_path_nm": {"pure": 260}}, "mean_scattering_rates_of_phonons_at_300_K_per_ns": {"2 THz": {"by_the_defects": 27, "by_their_mass_alone": 7.5, "by_their_bonds_alone": 1.3, "in_the_pure_crystal": 5.8}, "3 THz": {"by_the_defects": 380, "by_their_mass_alone": 110, "by_their_bonds_alone": 16, "in_the_pure_crystal": 13}, "4 THz": {"by_the_defects": 390, "by_their_mass_alone": 430, "by_their_bonds_alone": 37, "in_the_pure_crystal": 17}, "6 THz": {"by_the_defects": 140, "by_their_mass_alone": 140, "by_their_bonds_alone": 170, "in_the_pure_crystal": 37}, "8 THz": {"by_the_defects": 160, "by_their_mass_alone": 83, "by_their_bonds_alone": 150, "in_the_pure_crystal": 52}, "12 THz": {"by_the_defects": 150, "by_their_mass_alone": 71, "by_their_bonds_alone": 120, "in_the_pure_crystal": 86}}}, "lowest_resonance": {"frequency_THz": 2.5}, "the_guest's_neighbours": [{"to": "1 N", "distance_Å": 1.84, "stretching_constant_eV_per_Å2": 29.0}, {"to": "2 N", "distance_Å": 1.93, "stretching_constant_eV_per_Å2": 18.2}, {"to": "1 N", "distance_Å": 1.97, "stretching_constant_eV_per_Å2": 13.3}], "Si's_neighbours_in_the_pure_crystal": [{"to": "4 N", "distance_Å": 1.73, "stretching_constant_eV_per_Å2": 15.8}], "principal_stiffnesses_against_moving_that_atom_alone_eV_per_Å2": {"Ir": [19.7, 38.3, 51.4], "Si in the pure crystal": [33.6, 36.5, 38.8]}}, "HSE06": {"mean_conductivity_at_300_K_without_free_carriers_W_per_m_K": {"pure": 207, "1e17 per cm³": 205, "1e18 per cm³": 191, "1e19 per cm³": 137, "1e20 per cm³": 58.5, "1e21 per cm³": 18.9}, "defects_per_cm3_that_lower_it_by": {"a tenth": 1.4e+18, "half": 2.6e+19}, "with_1e20_defects_per_cm3": {"fall_at_300_K_percent": 72, "added_thermal_resistivity_at_300_K_m_K_per_kW": 12, "conductivity_at_300_K_with_part_of_the_scattering_W_per_m_K": {"the change of mass alone": 71.8, "the change of the bonds alone": 94.4}, "other_conductivities_W_per_m_K": {"across c, at 300 K": {"pure": 143, "with_defects": 44.2}, "along c, at 300 K": {"pure": 336, "with_defects": 87.1}, "at 200 K": {"pure": 391, "with_defects": 76.0}, "at 400 K": {"pure": 137, "with_defects": 48.9}, "at 600 K": {"pure": 81.0, "with_defects": 37.4}, "with boundaries that limit free paths to 20 nm, at 300 K": {"pure": 25.3, "with_defects": 16.6}, "with boundaries that limit free paths to 100 nm, at 300 K": {"pure": 67.2, "with_defects": 27.7}, "with boundaries that limit free paths to 1000 nm, at 300 K": {"pure": 143, "with_defects": 36.9}}, "below_which_half_of_the_heat_is_carried_by_relaxation_times_at_300_K": {"frequency_THz": {"pure": 5.0}, "free_path_nm": {"pure": 260}}, "mean_scattering_rates_of_phonons_at_300_K_per_ns": {"2 THz": {"by_the_defects": 32, "by_their_mass_alone": 7.5, "by_their_bonds_alone": 1.4, "in_the_pure_crystal": 6.0}, "3 THz": {"by_the_defects": 310, "by_their_mass_alone": 110, "by_their_bonds_alone": 21, "in_the_pure_crystal": 13}, "4 THz": {"by_the_defects": 420, "by_their_mass_alone": 430, "by_their_bonds_alone": 37, "in_the_pure_crystal": 17}, "6 THz": {"by_the_defects": 140, "by_their_mass_alone": 140, "by_their_bonds_alone": 140, "in_the_pure_crystal": 37}, "8 THz": {"by_the_defects": 160, "by_their_mass_alone": 83, "by_their_bonds_alone": 150, "in_the_pure_crystal": 53}, "12 THz": {"by_the_defects": 150, "by_their_mass_alone": 72, "by_their_bonds_alone": 120, "in_the_pure_crystal": 86}}}, "lowest_resonance": {"frequency_THz": 2.4}, "the_guest's_neighbours": [{"to": "1 N", "distance_Å": 1.82, "stretching_constant_eV_per_Å2": 31.6}, {"to": "2 N", "distance_Å": 1.92, "stretching_constant_eV_per_Å2": 19.8}, {"to": "1 N", "distance_Å": 1.97, "stretching_constant_eV_per_Å2": 13.8}], "Si's_neighbours_in_the_pure_crystal": [{"to": "4 N", "distance_Å": 1.73, "stretching_constant_eV_per_Å2": 16.1}], "principal_stiffnesses_against_moving_that_atom_alone_eV_per_Å2": {"Ir": [20.5, 42.1, 55.4], "Si in the pure crystal": [33.9, 37.0, 39.3]}}, "PBEsol": {"mean_conductivity_at_300_K_without_free_carriers_W_per_m_K": {"pure": 165, "1e17 per cm³": 163, "1e18 per cm³": 154, "1e19 per cm³": 114, "1e20 per cm³": 50.1, "1e21 per cm³": 16.1}, "defects_per_cm3_that_lower_it_by": {"a tenth": 1.7e+18, "half": 3e+19}, "with_1e20_defects_per_cm3": {"fall_at_300_K_percent": 70, "added_thermal_resistivity_at_300_K_m_K_per_kW": 14, "conductivity_at_300_K_with_part_of_the_scattering_W_per_m_K": {"the change of mass alone": 61.4, "the change of the bonds alone": 79.5}, "other_conductivities_W_per_m_K": {"across c, at 300 K": {"pure": 113, "with_defects": 37.9}, "along c, at 300 K": {"pure": 267, "with_defects": 74.5}, "at 200 K": {"pure": 306, "with_defects": 64.2}, "at 400 K": {"pure": 110, "with_defects": 41.8}, "at 600 K": {"pure": 65.5, "with_defects": 31.8}, "with boundaries that limit free paths to 20 nm, at 300 K": {"pure": 23.3, "with_defects": 15.3}, "with boundaries that limit free paths to 100 nm, at 300 K": {"pure": 59.0, "with_defects": 25.0}, "with boundaries that limit free paths to 1000 nm, at 300 K": {"pure": 118, "with_defects": 33.2}}, "below_which_half_of_the_heat_is_carried_by_relaxation_times_at_300_K": {"frequency_THz": {"pure": 4.9}, "free_path_nm": {"pure": 210}}, "mean_scattering_rates_of_phonons_at_300_K_per_ns": {"2 THz": {"by_the_defects": 33, "by_their_mass_alone": 9.8, "by_their_bonds_alone": 1.7, "in_the_pure_crystal": 7.8}, "3 THz": {"by_the_defects": 480, "by_their_mass_alone": 130, "by_their_bonds_alone": 16, "in_the_pure_crystal": 17}, "4 THz": {"by_the_defects": 350, "by_their_mass_alone": 450, "by_their_bonds_alone": 39, "in_the_pure_crystal": 21}, "6 THz": {"by_the_defects": 150, "by_their_mass_alone": 130, "by_their_bonds_alone": 180, "in_the_pure_crystal": 45}, "8 THz": {"by_the_defects": 150, "by_their_mass_alone": 79, "by_their_bonds_alone": 130, "in_the_pure_crystal": 66}, "12 THz": {"by_the_defects": 140, "by_their_mass_alone": 66, "by_their_bonds_alone": 110, "in_the_pure_crystal": 110}}}, "lowest_resonance": {"frequency_THz": 2.5}, "the_guest's_neighbours": [{"to": "1 N", "distance_Å": 1.83, "stretching_constant_eV_per_Å2": 29.7}, {"to": "2 N", "distance_Å": 1.93, "stretching_constant_eV_per_Å2": 18.8}, {"to": "1 N", "distance_Å": 1.98, "stretching_constant_eV_per_Å2": 12.7}], "Si's_neighbours_in_the_pure_crystal": [{"to": "4 N", "distance_Å": 1.74, "stretching_constant_eV_per_Å2": 15.6}], "principal_stiffnesses_against_moving_that_atom_alone_eV_per_Å2": {"Ir": [19.4, 38.9, 51.7], "Si in the pure crystal": [31.8, 35.1, 37.2]}}}, "agreement": "At 300 K, 1e20 of these defects per cm³ lower the mean conductivity by 72% in r²SCAN, 72% in HSE06 and 70% in PBEsol. So the methods agree closely on the added resistivity, whose largest value is 1.13 times the smallest. Beside that of the Si that it replaces, the guest's mean stiffness is 1% higher in r²SCAN, 7% higher in HSE06 and 6% higher in PBEsol. In every method the change of mass alone scatters more than that of the bonds. The lowest resonance is at 2.5 THz in r²SCAN, 2.4 THz in HSE06 and 2.5 THz in PBEsol.", "structure": {"host": {"cell_in_Å": {"r²SCAN": {"a": 7.605, "c": 2.906}, "HSE06": {"a": 7.598, "c": 2.902}, "PBEsol": {"a": 7.626, "c": 2.911}}, "sites_in_r²SCAN": [["Si", "6h", 0.1754, 0.406, 0.25], ["N", "2c", 0.3333, 0.6667, 0.25], ["N", "6h", 0.3303, 0.299, 0.25]], "starting_structure": "a measured one from the Crystallography Open Database"}, "the_guest's_place_in_r²SCAN_as_fractions_of_the_cell": [0.163, 0.434, 0.25], "nearby_atoms_in_r²SCAN_in_Å_from_the_guest_with_x_along_a_and_y_in_the_plane_of_a_and_b": [["Ir", 0.0, 0.0, 0.0], ["N", 0.43, 1.79, 0.0], ["N", -0.63, -0.84, 1.62], ["N", -0.63, -0.84, -1.62], ["N", 1.77, -0.87, 0.0], ["N", -2.24, 1.41, 0.0], ["Si", -1.05, 2.7, 0.0], ["Si", 0.22, -0.22, -2.98], ["Si", 0.22, -0.22, 2.98], ["Si", -2.09, -1.76, 1.48], ["Si", -2.09, -1.76, -1.48], ["Si", 2.12, 2.3, 0.0], ["N", 0.4, 1.51, -2.87], ["N", 0.4, 1.51, 2.87], ["Si", 2.61, -1.33, 1.47], ["Si", 2.61, -1.33, -1.47], ["N", -2.02, -2.67, 0.0]]}, "notes": {"on all the methods": ["These values are for this defect alone, spread at random, with no clusters or precipitates. The higher concentrations may be far more than the crystal can dissolve.", "A charged defect comes with free carriers or with other defects that balance its charge, and their own scattering is left out, as is any heat that carriers conduct. For a shallow dopant, the free carriers can scatter more than the dopant does.", "The charge's pull on the ions is included only within the supercell. In 16 tests in r²SCAN, carrying it on to 11 Å by Coulomb's law typically raised the added resistivity by about 10% (from −4 to +21%), so it's probably a little low here, unless other charges screen that pull. The rates at the lowest frequencies typically rose by half, and at most nearly threefold, while some others fell. In 56 more tests it moved the lowest resonance by over 10% in about a tenth, and at most by a factor of two.", "In r²SCAN the defect has less symmetry in the small supercell than in the large one. So where HSE06 and PBEsol split neighbours or stiffnesses that are alike in r²SCAN, that's probably their small supercell's doing.", "Spin–orbit coupling is left out.", "In r²SCAN, the added resistivity at 1e20 per cm³ changes by 1.6% without the finest mesh of wavevectors, by relaxation times, and by 0.71% if the second neighbours' own force constants come from the strain alone.", "Our conductivity of pure β-Si3N4 is about twice the measured one in r²SCAN and HSE06, and 1.5 times in PBEsol. Li and others (1999) found 69 W/(m K) across c and 180 along it, in single grains of a ceramic, and Tatsumi, Togo and Tanaka (arXiv:1612.08480), who quote that, calculated nearly the same. We haven't explained the gap, though fresh force constants in PBEsol gave our own value again within 5%. So our conductivities, and the shares by which defects lower them, may be much too high.", "The pure crystal's own force constants and scattering rates were calculated once beforehand, in 600 core-hours, which the runs below leave out.", "VASP prints its BRMIX warning once in a charged cell's first, rough run, since that starts from neutral atoms' density. That one is harmless."]}, "run_times": ["r²SCAN relaxation in VASP (84 atoms): 328 s on 16 vCPUs (AMD EPYC).", "r²SCAN force constants in VASP, 3 runs (84 atoms): 797 to 2,442 s each on 16 vCPUs (AMD EPYC, Intel Xeon).", "the change in the force constants, and the supercell's stability, 4 runs: 1 to 2 s each on 4 vCPUs (AMD EPYC, Intel Xeon).", "r²SCAN relaxation in VASP (210 atoms): 735 s on 32 vCPUs (Intel Xeon).", "r²SCAN force constants in VASP, 4 runs (210 atoms): 944 to 1,611 s each on 32 vCPUs (AMD EPYC, Intel Xeon).", "the T-matrix, and the Boltzmann equation in phono3py, 3 runs: 180 to 220 s each on 16 vCPUs (AMD EPYC, Intel Xeon).", "the scattering's phase shifts, for any resonances, 3 runs: 66 to 76 s each on 16 vCPUs (AMD EPYC).", "HSE06 relaxation in VASP (84 atoms): 526 s on 16 vCPUs (Intel Xeon).", "HSE06 force constants in VASP, 3 runs (84 atoms): 1,042 to 1,849 s each on 16 vCPUs (AMD EPYC, Intel Xeon).", "PBEsol relaxation in VASP (84 atoms): 184 s on 16 vCPUs (Intel Xeon).", "PBEsol force constants in VASP (84 atoms): 770 s on 16 vCPUs (Intel Xeon)."]}